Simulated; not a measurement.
{"formula": "ZnNi4O8", "space_group": "R-3m", "property": "Bader charges", "method": {"name": "r²SCAN+U (U = 2.4 eV on Ni), with Bader's analysis of the density", "program": "our DFT code", "known_error": "In our tests on over 100 crystals, our DFT code's and VASP's mean charges of an element differed by 0.01 e in the median, and by about 0.3 e at most, in perchlorates, where our DFT code's match a calculation with all the electrons."}, "notes": ["Sites are numbered by element in the order of the structure's list, and are given only where an element's atoms differ by 0.05 e or more.", "A Bader charge is not an oxidation state: in a salt it's usually smaller, and in an alloy it also counts how the atoms share the space.", "Our own script averages the atoms' charges, and gives any maximum of the density on a bond between two like atoms of a non-metal or metalloid to those atoms.", "The remaining notes are on the crystal's structure and ground state.", "In our tests on oxides of divalent Mn or Ni, the gap in r²SCAN with a U was mostly too narrow, by up to 1.8 eV.", "r²SCAN+U can choose the wrong magnetic order, or give one to a crystal that really has none."], "values": {"mean_charges_e": {"Zn": 1.42, "Ni": 1.48, "O": -0.92}, "charges_of_unlike_sites_e": {"Ni1": 1.37, "Ni2": 1.52, "O1": -0.79, "O2": -0.96}, "mean_basin_volumes_Å3": {"Zn": 9.4, "Ni": 7.2, "O": 12.3}}, "structure": {"cell": {"a": 5.654, "c": 14.815}, "sites": [["Zn", "3a", 0, 0, 0], ["Ni", "3b", 0, 0, 0.5], ["Ni", "9d", 0.5, 0, 0.5], ["O", "6c", 0, 0, 0.2305], ["O", "18h", 0.1539, 0.8461, 0.099]], "relaxed_in": "r²SCAN+U (U = 2.4 eV on Ni)", "starting_structure": "a calculated one from the Alexandria database"}, "ground_state": {"method": "r²SCAN+U", "program": "our DFT code", "energy_above_hull_meV_per_atom": 89, "magnetic_order": "antiferromagnetic"}, "run_times": {"this_property": ["Our DFT code, r²SCAN+U single point with Bader charges (26 atoms, 216 k-points, spin-polarised): 76 s on 16 vCPUs (AMD EPYC)."]}}